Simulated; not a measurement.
{"formula": "KLiLaTe4", "space_group": "P4/nmm", "property": "optical response and colour of a metal", "method": {"name": "r²SCAN+rVV10", "program": "dft", "known_error": "In our tests on 21 metals, its reflectance near 633 nm missed the measured one by 4 percentage points in the median, but by 19 to 28 in copper, TiN and AuAl₂, and in an earlier test by 38 in VN."}, "notes": ["The spectrum is that of independent particles, without local fields or spin–orbit coupling. The free electrons' damping isn't calculated, but taken as 0.1 eV. The transitions between bands are smeared by 0.1 eV, and their lifetimes, which would smooth peaks and dips, are left out.", "r²SCAN+rVV10 misplaces the f levels of La, so the transitions from or to them are unreliable.", "The lowest plasmon is taken as the first energy at which ε₁ rises through zero with an ε₂ under 2, or under 5 if that zero is sharp. The strongest peak of energy loss can lie far higher."], "structure": {"origin_choice": 2, "cell": {"a": 4.466, "c": 21.808}, "sites": [["K", "2c", 0.25, 0.25, 0.1443], ["Li", "2a", 0.75, 0.25, 0], ["La", "2c", 0.25, 0.25, 0.5973], ["Te", "2c", 0.25, 0.25, 0.4441], ["Te", "2c", 0.25, 0.25, 0.9236], ["Te", "4f", 0.75, 0.25, 0.2836]], "relaxed_in": "r²SCAN+rVV10", "starting_structure": "a calculated one, made by putting other elements into a structure from the Materials Project or the Crystallography Open Database and relaxing it with the learned potential PET-OMat"}, "values": {"unscreened_plasma_energy_of_free_electrons_eV": 4.62, "least_unscreened_plasma_energy_over_polarisations_eV": 0.06, "polarisation_of_plasmon_and_onset": "across c", "lowest_plasmon_eV": 2.23, "interband_onset_eV": null, "width_of_clear_window_above_plasmon_eV": 0.0, "reflectance_percent": {"450 nm": 20, "550 nm": 18, "633 nm": 53, "650 nm": 54}, "permittivity_at_633_nm": {"ε1": 0.24, "ε2": 1.6}, "dip_in_reflectance": {"wavelength_nm": 540, "reflectance_percent": 17}, "interband_ε2": {"0.5 eV": 17, "0.75 eV": 8.3, "1 eV": 4.2, "1.25 eV": 2.2, "1.5 eV": 1.5, "2 eV": 1.2, "3 eV": 3.9, "5 eV": 8.4}, "colour_CIELAB": {"L*": 61, "a*": 27, "b*": 15, "C*": 31}, "sunlight_absorbed_by_an_opaque_piece_percent": 50, "daylight_through_a_10_nm_film_percent": 73, "width_of_hyperbolic_range_eV": 1.82, "absorption_of_a_small_sphere_in_water_um2_per_um3": {"400 to 700 nm": 28, "700 to 1350 nm": 5.5}, "mean_interband_ε2_from_800_to_2500_nm": 5.7}, "ground_state": {"method": "r²SCAN+rVV10", "program": "dft", "energy_above_hull_meV_per_atom": 14, "magnetic_order": "none"}, "notes_on_the_results": {"notes": ["A reflectance is a flat surface's at normal incidence, and the colour is that of its mirror reflection in daylight. They and ε are means over polarisations. The film is free-standing, and the sunlight is AM1.5G. The sphere is far smaller than the wavelength, and a value for a range is a mean over photon energy. The dip is the lowest clear local minimum from 390 to 750 nm, and its place is only rough.", "The crystal is so anisotropic that the film is calculated from the whole tensor of ε, and not from its mean. The film's value is the daylight that passes through flat grains which are much wider than the wavelength, averaged over all their orientations, for unpolarised light that falls face on. A single crystal 10 nm thick would pass 66 to 80%, depending on its orientation. A film whose grains are far smaller than its thickness would pass 73%, by Bruggeman's effective medium. We haven't tested either model of the grains against a measured film, and grains of a size between them can give a value outside both.", "The free electrons' plasma energy is 4.62 eV (5.7 across c and 0.1 along c). The plasmon is given for light polarised across c, where the crystal conducts best. With the transitions between bands, the lowest plasmon lies at 2.23 eV, where that polarisation's ε₁ rises through zero and ε₂, with the free electrons' part, is 1.6. By axis, the lowest plasmons are: 2.23 eV across c and none under 8 eV along c.", "Up to 8 eV, the mean ε₂ of the transitions between bands has a local peak of 10 at 5.5 eV. For light polarised across c, the ε₂ of the transitions between bands is already over 1 at 0.3 eV, the lowest energy that is looked at, so no onset is given. It is over 1 at the plasmon, so no clear window, in which it would stay under 1, opens there.", "At 633 nm, by axis, ε is −3.6 + 1.9i across c and 7.8 + 0.89i along c. Depending on the polarisation, it reflects 68% across c and 23% along c, a contrast of 45 points.", "Between 0.5 and 5 eV, a small sphere of it in water absorbs with its most prominent peak at 1.99 eV, where its cross-section for each volume is 77 μm² per μm³ and ε is −3.2 + 1.8i for the polarisation that absorbs most. The sphere's plasmon needs ε₁ near −3.5 and a small ε₂.", "From 0.3 eV, the lowest energy that is looked at, to 2.12 eV the crystal is hyperbolic: ε₁ is negative for one polarisation and positive for another, and in both larger in size than ε₂. The loss matters least at 1.24 eV, where ε is −19 + 4.7i across c and 6.3 + 0.65i along c. Its upper end is set by the negative ε₁, and just beyond it ε is −1.4 + 1.5i across c."]}, "run_times": {"this_property": ["r²SCAN+rVV10 single point with independent-particle optics (14 atoms, 144 k-points, 36-point k-mesh for the optics, 231 bands, k·p interpolation between the k-points): 6.4 min on 4 vCPUs (Intel Xeon)."]}}